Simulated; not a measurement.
{"material": "amorphous SiO₂/largely crystalline HfO₂ with an oxide layer of 50% Pa and 50% Ti, at 3.6×10¹⁴ cations/cm²", "family": "thinner and thicker dipole layers between amorphous silica and largely crystalline hafnia", "design": {"dopant": "Pa", "codopant": "Ti", "share": 50, "cations": 4}, "added_cations_1e14_per_cm2": {"Pa": 1.81, "Ti": 1.81}, "method": "Learned potentials made this structure. NEP89 quenched the two films, and PET-MAD relaxed them, and then, with every mass set to 25 u, melted the middle of the stack at 5000 K, held it at 3200 K for 4.5 ps, cooled it to 1400 K in 9 ps and then to 100 K, and relaxed it. r²SCAN at 500 eV (PAW, Γ point, dipole correction) then relaxed it for up to 12 steps, towards 0.12 eV/Å. Atoms tagged 0 stayed where the potentials put them, and those tagged 2 moved as one body. The undoped stacks' and crystalline oxides' values were calculated beforehand in the DFT code, with the same PAW files. A threshold shift is the vacuum step of a blank, which is the same stack with a layer of HfO₂, less this stack's. The blank's layer has as many cations as this one. What HSE06 adds to the blank is taken from a blank with eight. No cell was tested for whether bonds still join the silica to the hafnia.", "check_against_measurements": "At this dose the method failed its check. With La, Al and Y, mean shifts from the blank were 0.165 V off, where predicting no shift gives 0.166, though the three came out in the measured order. From the stack with no layer, which wasn't the check's zero, they were 0.05 V off. The measured values were interpolated or scaled from other doses, and the other elements and quantities are unchecked at this one. No measured shift was compared for Pa. Measured with Ti alone, in other stacks: about +0.25 V for 1 nm of its oxide (Maeng et al., Applied Physics Letters 96, 082905, 2010).", "limits": "There is no silicon channel, gate metal or fixed charge, and the layer was put at the interface by hand. The potentials have no explicit long-range electrostatics. PET-MAD's energies favour large dipoles more than r²SCAN's do, so it probably exaggerates differences between layers. The slab's free faces can set its gap. The melt's height is fixed by an assumed volume for each oxide, which the added thickness mostly repeats.", "note": "This is one small glass. Its step scatters from glass to glass by 0.6 to 1.2 V, depending on the layer, so only the mean of many is a prediction. A state's shares are as the DFT code divides it among the atoms, and another division would give other shares.", "zero_of_the_shifts": "The blank only adds HfO₂ to HfO₂, which should shift nothing, yet its vacuum step lies 0.21 ± 0.05 V from that of the stack with no layer, for an unknown cause. So the zero of these shifts is unsure by about that much, and those from the blank were mostly more negative than the measured ones. This layer's mean shift is negative from the blank and positive from the stack with no layer, so the calculation doesn't show which way it moves a threshold.", "threshold_shift_of_all_cells_V": {"mean": -0.113, "standard_error": 0.058, "cells": 128, "mean_from_the_stack_with_no_layer": 0.1}, "r2SCAN": {"vacuum_step_hafnia_less_silica_eV": -0.996, "slab_gap_eV": 2.901, "highest_filled_state_shares": {"Si": 0.0, "O": 0.95, "Hf": 0.04, "Ti": 0.0, "Pa": 0.0}, "lowest_empty_state_shares": {"Si": 0.0, "O": 0.11, "Hf": 0.01, "Ti": 0.02, "Pa": 0.86}, "threshold_shift_V": -0.361, "largest_force_left_eV_per_angstrom": 0.088, "dopants": {"Pa": {"effective_coordination_number": 6.17, "oxygen_bond_angstrom": 2.216, "share_of_its_oxygens_on_Si": 0.29, "share_of_its_oxygens_on_Hf": 0.64}, "Ti": {"effective_coordination_number": 4.26, "oxygen_bond_angstrom": 1.869, "share_of_its_oxygens_on_Si": 0.2, "share_of_its_oxygens_on_Hf": 0.7}}, "Si_O_Si_bridges": 44, "oxygens_on_one_Si": 8, "O_O_bonds": 0}, "structure_from_the_learned_potentials": {"cell_angstrom": [10.5, 10.5, 28.0], "elements": "Si Si O O O O Si Si O Si Si Si O O Si O O O O O Si Si Si O Si Si O O Si Si O Si O O O O O Si Si O O O O O O O O O O O Si O Si O O O Si O O O Si O O O O O O O O Si Si O O O O O O O O Hf Hf O Hf Hf O O Hf O O Hf Hf O O O Hf O O O O O O O Hf O O Hf Hf Hf Hf O O Hf Hf O O O Hf Hf O O O O O O Hf O O Hf Hf O O O O Hf O O Hf O O O Hf O Hf O O Ti Pa O O Ti O O O Pa O O O", "tags": "0101000101110111110101010110000011101111000110111011010110100001100110101222221122222221122112121212111111122221122122211121221212122111112211111111111111111", "positions_angstrom": [[0.085, 1.847, 6.4], [1.023, 8.116, 9.405], [5.733, 1.923, 9.062], [1.372, 2.241, 11.206], [9.48, 2.924, 5.768], [9.494, 8.159, 6.339], [8.336, 3.964, 6.395], [0.887, 8.715, 12.291], [6.788, 7.422, 6.11], [2.989, 2.155, 11.443], [6.806, 2.322, 10.201], [3.569, 9.976, 12.899], [6.843, 3.628, 5.821], [3.328, 6.421, 11.664], [4.595, 7.358, 11.364], [3.214, 2.888, 12.878], [4.357, 8.671, 12.31], [9.882, 9.208, 12.511], [8.656, 5.58, 6.291], [7.894, 7.588, 13.368], [0.212, 9.227, 6.691], [0.452, 3.588, 11.327], [4.4, 2.756, 8.667], [8.25, 5.839, 10.761], [8.275, 7.118, 6.771], [8.677, 7.144, 9.91], [1.392, 8.914, 10.768], [4.267, 8.167, 5.328], [3.259, 9.254, 6.078], [3.869, 7.798, 8.447], [1.657, 8.867, 5.967], [5.261, 3.991, 6.082], [5.871, 6.088, 18.217], [5.864, 6.384, 11.612], [1.054, 7.184, 12.76], [4.216, 2.88, 5.457], [1.882, 9.685, 13.208], [7.292, 1.062, 12.901], [6.966, 5.167, 11.531], [3.653, 2.916, 10.131], [1.594, 2.156, 5.85], [10.28, 0.24, 6.204], [2.362, 7.375, 8.875], [4.697, 7.887, 9.828], [8.88, 1.45, 12.938], [8.092, 7.309, 8.392], [8.27, 1.801, 9.674], [3.509, 0.626, 11.728], [6.584, 1.77, 14.138], [3.715, 9.208, 7.649], [9.721, 2.498, 13.824], [8.158, 8.41, 10.794], [5.203, 6.975, 6.007], [6.616, 3.918, 10.521], [8.313, 3.641, 7.976], [7.302, 9.952, 12.83], [8.309, 8.78, 12.377], [0.012, 2.103, 8.001], [10.304, 7.104, 9.754], [4.516, 6.73, 7.447], [3.172, 1.799, 6.128], [5.078, 5.465, 5.382], [3.427, 1.845, 7.738], [1.362, 4.911, 11.401], [10.024, 3.646, 10.019], [3.462, 0.288, 5.571], [4.916, 3.97, 7.694], [4.139, 10.307, 14.358], [6.528, 1.526, 11.558], [9.313, 2.744, 8.869], [2.032, 5.92, 12.461], [0.502, 9.185, 8.309], [8.303, 0.726, 17.143], [4.451, 4.302, 20.859], [1.974, 2.547, 22.617], [4.784, 6.052, 22.671], [10.033, 2.545, 22.671], [1.975, 6.049, 22.617], [5.838, 2.535, 18.938], [7.314, 7.121, 15.169], [3.341, 9.549, 21.144], [7.223, 9.55, 22.615], [5.928, 7.798, 22.245], [0.677, 4.294, 22.246], [4.451, 0.8, 20.86], [1.923, 7.8, 20.658], [0.676, 7.795, 22.245], [0.66, 1.847, 14.354], [8.854, 5.963, 15.532], [0.679, 0.795, 22.247], [8.592, 9.548, 21.144], [0.91, 4.408, 16.427], [0.576, 5.838, 18.619], [9.703, 0.796, 20.859], [6.676, 3.648, 14.776], [7.174, 7.795, 20.658], [2.36, 5.241, 13.909], [1.974, 9.547, 22.617], [0.665, 9.537, 18.656], [7.225, 6.05, 22.618], [8.984, 4.356, 17.511], [3.208, 9.902, 18.609], [4.609, 2.674, 17.355], [0.104, 7.594, 17.055], [8.351, 2.481, 18.989], [7.261, 4.335, 18.585], [1.907, 4.325, 18.497], [3.34, 6.051, 21.144], [5.926, 0.798, 22.246], [4.783, 9.548, 22.671], [7.221, 2.547, 22.616], [1.631, 7.632, 18.477], [9.607, 9.46, 17.281], [10.034, 6.046, 22.669], [1.923, 4.298, 20.661], [3.094, 7.575, 17.027], [8.59, 2.545, 21.145], [8.591, 6.046, 21.143], [4.781, 2.552, 22.672], [8.378, 9.466, 19.033], [3.453, 4.459, 17.0], [5.88, 5.672, 15.241], [9.701, 4.294, 20.86], [2.83, 1.711, 16.573], [3.341, 2.55, 21.144], [7.173, 0.797, 20.659], [5.469, 0.897, 16.921], [5.926, 4.299, 22.247], [9.496, 2.405, 17.244], [7.171, 4.3, 20.661], [8.216, 6.137, 19.09], [1.924, 0.8, 20.659], [9.702, 7.797, 20.857], [7.03, 7.833, 18.584], [5.469, 8.008, 16.054], [3.145, 2.56, 18.971], [6.854, 0.732, 18.556], [3.06, 6.031, 19.056], [4.452, 7.8, 20.857], [10.033, 9.546, 22.67], [1.749, 0.871, 18.405], [0.594, 2.634, 18.53], [4.549, 6.217, 16.786], [5.827, 9.436, 18.513], [7.156, 4.544, 13.014], [0.844, 10.491, 15.031], [2.578, 3.341, 14.854], [9.897, 9.579, 15.196], [0.31, 0.788, 16.822], [10.111, 5.704, 16.84], [7.971, 8.169, 16.82], [6.474, 3.658, 16.822], [8.872, 2.968, 15.141], [4.146, 9.698, 16.549], [2.072, 9.637, 15.976], [10.173, 3.642, 12.768], [4.63, 3.191, 15.155]]}, "structure_after_r2SCAN": {"cell_angstrom": [10.5, 10.5, 28.0], "elements": "Si Si O O O O Si Si O Si Si Si O O Si O O O O O Si Si Si O Si Si O O Si Si O Si O O O O O Si Si O O O O O O O O O O O Si O Si O O O Si O O O Si O O O O O O O O Si Si O O O O O O O O Hf Hf O Hf Hf O O Hf O O Hf Hf O O O Hf O O O O O O O Hf O O Hf Hf Hf Hf O O Hf Hf O O O Hf Hf O O O O O O Hf O O Hf Hf O O O O Hf O O Hf O O O Hf O Hf O O Ti Pa O O Ti O O O Pa O O O", "tags": "0101000101110111110101010110000011101111000110111011010110100001100110101222221122222221122112121212111111122221122122211121221212122111112211111111111111111", "positions_angstrom": [[0.085, 1.847, 6.4], [1.059, 8.152, 9.404], [5.733, 1.923, 9.062], [1.419, 2.269, 11.14], [9.48, 2.924, 5.768], [9.494, 8.159, 6.339], [8.336, 3.964, 6.395], [1.007, 8.765, 12.239], [6.788, 7.422, 6.11], [3.032, 2.184, 11.384], [6.824, 2.338, 10.177], [3.722, 10.019, 12.812], [6.843, 3.628, 5.821], [3.395, 6.524, 11.567], [4.697, 7.406, 11.296], [3.289, 2.95, 12.782], [4.523, 8.721, 12.25], [10.009, 9.282, 12.398], [8.656, 5.58, 6.291], [8.062, 7.615, 13.226], [0.212, 9.227, 6.691], [0.546, 3.652, 11.23], [4.4, 2.756, 8.667], [8.315, 5.869, 10.688], [8.275, 7.118, 6.771], [8.729, 7.19, 9.875], [1.515, 8.978, 10.723], [4.267, 8.167, 5.328], [3.259, 9.254, 6.078], [3.869, 7.798, 8.447], [1.657, 8.867, 5.967], [5.261, 3.991, 6.082], [6.191, 6.188, 18.071], [5.932, 6.4, 11.54], [1.124, 7.223, 12.68], [4.216, 2.88, 5.457], [2.052, 9.689, 13.16], [7.47, 1.123, 12.846], [7.037, 5.197, 11.426], [3.676, 2.98, 10.106], [1.594, 2.156, 5.85], [10.28, 0.24, 6.204], [2.362, 7.375, 8.875], [4.763, 7.944, 9.772], [9.054, 1.541, 12.801], [8.092, 7.309, 8.392], [8.284, 1.795, 9.668], [3.585, 0.664, 11.65], [6.827, 1.804, 14.125], [3.715, 9.208, 7.649], [9.915, 2.569, 13.697], [8.22, 8.486, 10.713], [5.203, 6.975, 6.007], [6.648, 3.942, 10.448], [8.313, 3.641, 7.976], [7.473, 10.015, 12.8], [8.447, 8.847, 12.281], [0.012, 2.103, 8.001], [10.354, 7.144, 9.774], [4.516, 6.73, 7.447], [3.172, 1.799, 6.128], [5.078, 5.465, 5.382], [3.427, 1.845, 7.738], [1.482, 4.962, 11.257], [10.045, 3.676, 9.982], [3.462, 0.288, 5.571], [4.916, 3.97, 7.694], [4.29, 10.367, 14.266], [6.592, 1.582, 11.569], [9.313, 2.744, 8.869], [2.114, 5.976, 12.344], [0.502, 9.185, 8.309], [8.545, 0.852, 16.894], [4.789, 4.452, 20.605], [2.313, 2.697, 22.363], [5.122, 6.202, 22.417], [10.372, 2.695, 22.418], [2.313, 6.199, 22.364], [6.126, 2.689, 18.754], [7.523, 7.176, 15.03], [3.679, 9.699, 20.89], [7.562, 9.7, 22.362], [6.267, 7.948, 21.992], [1.015, 4.444, 21.993], [4.789, 0.95, 20.606], [2.262, 7.95, 20.404], [1.014, 7.945, 21.992], [0.873, 1.952, 14.215], [9.077, 6.055, 15.4], [1.018, 0.945, 21.993], [8.93, 9.698, 20.89], [1.144, 4.519, 16.239], [0.91, 5.999, 18.423], [10.042, 0.946, 20.605], [6.847, 3.722, 14.633], [7.512, 7.945, 20.405], [2.497, 5.325, 13.781], [2.313, 9.697, 22.363], [0.901, 9.676, 18.471], [7.563, 6.2, 22.364], [9.3, 4.472, 17.356], [3.486, 9.966, 18.521], [4.888, 2.802, 17.182], [0.385, 7.736, 16.848], [8.629, 2.589, 18.754], [7.56, 4.494, 18.368], [2.165, 4.433, 18.279], [3.678, 6.201, 20.89], [6.264, 0.948, 21.992], [5.121, 9.698, 22.417], [7.56, 2.697, 22.362], [1.918, 7.819, 18.252], [9.867, 9.6, 17.07], [10.372, 6.196, 22.415], [2.262, 4.448, 20.407], [3.381, 7.747, 16.788], [8.928, 2.695, 20.891], [8.929, 6.196, 20.89], [5.119, 2.702, 22.418], [8.648, 9.61, 18.791], [3.69, 4.561, 16.764], [6.069, 5.756, 15.14], [10.039, 4.444, 20.606], [3.041, 1.909, 16.381], [3.679, 2.7, 20.89], [7.512, 0.947, 20.406], [5.678, 1.02, 16.778], [6.264, 4.449, 21.994], [9.76, 2.528, 17.039], [7.509, 4.45, 20.407], [8.578, 6.318, 18.805], [2.262, 0.95, 20.405], [10.04, 7.947, 20.603], [7.326, 7.962, 18.348], [5.773, 8.076, 16.006], [3.448, 2.701, 18.745], [7.139, 0.887, 18.339], [3.433, 6.173, 18.747], [4.79, 7.95, 20.604], [10.372, 9.696, 22.417], [2.025, 0.968, 18.175], [0.894, 2.748, 18.332], [4.77, 6.305, 16.728], [6.092, 9.56, 18.269], [7.304, 4.592, 12.894], [1.206, 10.64, 14.934], [2.776, 3.465, 14.757], [10.281, 9.704, 14.996], [0.536, 0.931, 16.659], [10.366, 5.856, 16.685], [8.263, 8.319, 16.58], [6.745, 3.769, 16.655], [9.096, 3.063, 15.012], [4.482, 9.742, 16.464], [2.353, 9.891, 16.098], [10.325, 3.76, 12.689], [4.848, 3.285, 14.964]]}, "run_times": ["melt and quench of 2 cells with the learned potential PET-MAD, 64 runs (157 atoms): 2,881 to 5,072 s each on 4 vCPUs (AMD EPYC, Intel Xeon).", "r²SCAN relaxation, 128 runs (157 atoms): 194 to 1,286 s each on 16 vCPUs (AMD EPYC, Intel Xeon).", "HSE06 single point, 4 runs (157 atoms): 409 to 692 s each on 16 vCPUs (AMD EPYC)."]}